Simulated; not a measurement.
{"formula": "C9H14O6", "space_group": "P2_1", "property": "electric field gradients and quadrupole couplings", "method": {"name": "r²SCAN+rVV10", "program": "dft", "known_error": "In our tests on 74 crystals, 83 quadrupole couplings of various elements lay typically 10% from the measured ones, and within 25% four times in five, though small ones can be far off."}, "notes": ["The gradients are for atoms at rest. Vzz is the tensor's principal value of largest size. A coupling is the size of eQVzz/h, for the isotope's tabulated quadrupole moment Q (Stone, IAEA, INDC(NDS)-0833, 2021). A site's number counts its element's sites in the structure's order.", "Our tests had no ²H. Where water or a CH₃, NH₃ or NH₄ group turns, a measured coupling is an average, and can be far smaller.", "The remaining notes are on the crystal's structure and ground state.", "In a crystal of molecules, the gap in r²SCAN+rVV10 was typically 35 to 45% narrower than by G₀W₀ in our tests."], "caution": "Some of these results are doubtful; see the notes after them.", "values": {"sites": {"C1": {"Vzz_1e21_V_per_m2": 1.07, "asymmetry": 0.68}, "C2": {"Vzz_1e21_V_per_m2": 3.91, "asymmetry": 0.96}, "C3": {"Vzz_1e21_V_per_m2": 3.54, "asymmetry": 0.15}, "C4": {"Vzz_1e21_V_per_m2": -0.86, "asymmetry": 0.65}, "C5": {"Vzz_1e21_V_per_m2": 5.09, "asymmetry": 0.16}, "C6": {"Vzz_1e21_V_per_m2": -0.98, "asymmetry": 0.33}, "C7": {"Vzz_1e21_V_per_m2": 3.51, "asymmetry": 0.14}, "C8": {"Vzz_1e21_V_per_m2": 3.78, "asymmetry": 0.15}, "C9": {"Vzz_1e21_V_per_m2": 3.13, "asymmetry": 0.13}, "H1": {"Vzz_1e21_V_per_m2": 3.57, "asymmetry": 0.17, "isotope": "2H", "quadrupole_coupling_size_MHz": 0.247, "highest_NQR_line_MHz": 0.195}, "H2": {"Vzz_1e21_V_per_m2": 2.71, "asymmetry": 0.02, "isotope": "2H", "quadrupole_coupling_size_MHz": 0.187, "highest_NQR_line_MHz": 0.141}, "H3": {"Vzz_1e21_V_per_m2": 2.72, "asymmetry": 0.04, "isotope": "2H", "quadrupole_coupling_size_MHz": 0.188, "highest_NQR_line_MHz": 0.143}, "H4": {"Vzz_1e21_V_per_m2": 2.62, "asymmetry": 0.06, "isotope": "2H", "quadrupole_coupling_size_MHz": 0.181, "highest_NQR_line_MHz": 0.139}, "H5": {"Vzz_1e21_V_per_m2": 2.72, "asymmetry": 0.01, "isotope": "2H", "quadrupole_coupling_size_MHz": 0.188, "highest_NQR_line_MHz": 0.141}, "H6": {"Vzz_1e21_V_per_m2": 3.31, "asymmetry": 0.16, "isotope": "2H", "quadrupole_coupling_size_MHz": 0.228, "highest_NQR_line_MHz": 0.181}, "H7": {"Vzz_1e21_V_per_m2": 2.66, "asymmetry": 0.08, "isotope": "2H", "quadrupole_coupling_size_MHz": 0.184, "highest_NQR_line_MHz": 0.142}, "H8": {"Vzz_1e21_V_per_m2": 3.17, "asymmetry": 0.18, "isotope": "2H", "quadrupole_coupling_size_MHz": 0.219, "highest_NQR_line_MHz": 0.174}, "H9": {"Vzz_1e21_V_per_m2": 2.65, "asymmetry": 0.09, "isotope": "2H", "quadrupole_coupling_size_MHz": 0.183, "highest_NQR_line_MHz": 0.141}, "H10": {"Vzz_1e21_V_per_m2": 2.57, "asymmetry": 0.07, "isotope": "2H", "quadrupole_coupling_size_MHz": 0.178, "highest_NQR_line_MHz": 0.137}, "H11": {"Vzz_1e21_V_per_m2": 2.66, "asymmetry": 0.02, "isotope": "2H", "quadrupole_coupling_size_MHz": 0.184, "highest_NQR_line_MHz": 0.139}, "H12": {"Vzz_1e21_V_per_m2": 2.63, "asymmetry": 0.08, "isotope": "2H", "quadrupole_coupling_size_MHz": 0.182, "highest_NQR_line_MHz": 0.14}, "H13": {"Vzz_1e21_V_per_m2": 2.79, "asymmetry": 0.09, "isotope": "2H", "quadrupole_coupling_size_MHz": 0.193, "highest_NQR_line_MHz": 0.149}, "H14": {"Vzz_1e21_V_per_m2": 3.64, "asymmetry": 0.16, "isotope": "2H", "quadrupole_coupling_size_MHz": 0.251, "highest_NQR_line_MHz": 0.199}, "O1": {"Vzz_1e21_V_per_m2": -13.9, "asymmetry": 0.2, "Vzz_axis": "at 86° to its shortest bond (to C)", "isotope": "17O", "quadrupole_coupling_size_MHz": 8.58, "highest_NQR_line_MHz": 2.55}, "O2": {"Vzz_1e21_V_per_m2": -16.1, "asymmetry": 0.89, "Vzz_axis": "at 88° to the line to its nearest atom, an H", "isotope": "17O", "quadrupole_coupling_size_MHz": 9.97, "highest_NQR_line_MHz": 2.69}, "O3": {"Vzz_1e21_V_per_m2": 15.0, "asymmetry": 0.39, "Vzz_axis": "at 33° to its shortest bond (to C)", "isotope": "17O", "quadrupole_coupling_size_MHz": 9.29, "highest_NQR_line_MHz": 2.71}, "O4": {"Vzz_1e21_V_per_m2": -16.5, "asymmetry": 0.91, "Vzz_axis": "at 90° to the line to its nearest atom, an H", "isotope": "17O", "quadrupole_coupling_size_MHz": 10.2, "highest_NQR_line_MHz": 2.75}, "O5": {"Vzz_1e21_V_per_m2": -16.1, "asymmetry": 0.94, "Vzz_axis": "at 90° to the line to its nearest atom, an H", "isotope": "17O", "quadrupole_coupling_size_MHz": 9.99, "highest_NQR_line_MHz": 2.67}, "O6": {"Vzz_1e21_V_per_m2": -16.5, "asymmetry": 0.98, "isotope": "17O", "quadrupole_coupling_size_MHz": 10.2, "highest_NQR_line_MHz": 2.71}}}, "structure": {"cell": {"a": 8.691, "b": 5.028, "c": 10.39, "beta": 99.01}, "sites": [["C", "2a", 0.0365, 0, 0.3129], ["C", "2a", 0.0422, 0.2752, 0.3664], ["C", "2a", 0.177, 0.1087, 0.1215], ["C", "2a", 0.1764, 0.9452, 0.2453], ["C", "2a", 0.306, 0.1699, 0.4517], ["C", "2a", 0.3324, 0.0179, 0.3308], ["C", "2a", 0.3476, 0.1004, 0.1024], ["C", "2a", 0.3989, 0.5981, 0.7333], ["C", "2a", 0.4293, 0.1708, 0.2406], ["H", "2a", 0.0045, 0.1653, 0.9844], ["H", "2a", 0.0362, 0.8612, 0.3939], ["H", "2a", 0.073, 0.472, 0.7529], ["H", "2a", 0.1483, 0.3162, 0.1399], ["H", "2a", 0.177, 0.7346, 0.2197], ["H", "2a", 0.2252, 0.832, 0.76], ["H", "2a", 0.2781, 0.0349, 0.5269], ["H", "2a", 0.3558, 0.807, 0.9776], ["H", "2a", 0.3535, 0.6397, 0.6308], ["H", "2a", 0.3748, 0.2431, 0.0294], ["H", "2a", 0.3929, 0.8341, 0.364], ["H", "2a", 0.3829, 0.3857, 0.7511], ["H", "2a", 0.4067, 0.2889, 0.4914], ["H", "2a", 0.4271, 0.55, 0.1867], ["O", "2a", 0.069, 0.9277, 0.6441], ["O", "2a", 0.0703, 0.013, 0.0142], ["O", "2a", 0.1789, 0.3618, 0.4279], ["O", "2a", 0.3163, 0.7537, 0.8144], ["O", "2a", 0.3923, 0.8397, 0.0709], ["O", "2a", 0.4117, 0.4466, 0.2631]], "relaxed_in": "r²SCAN+rVV10", "starting_structure": "a measured one from the Crystallography Open Database"}, "ground_state": {"method": "r²SCAN+rVV10", "program": "dft", "energy_above_hull_meV_per_atom": 189, "magnetic_order": "none"}, "notes_on_the_results": {"notes": ["By Löwdin's projections, O4's p orbital along the axis of Vzz holds 1.93 electrons, and the two across it 1.50 each on average; O5's p orbital along the axis of Vzz holds 1.92 electrons, and the two across it 1.50 each on average; O6's p orbital along the axis of Vzz holds 1.92 electrons, and the two across it 1.50 each on average. These counts move charge from anions to cations, so they compare only between sites with like neighbours, and to about 0.03 electron. In our tests such counts followed large changes of a gradient, but not always those of about 10%.", "Where the asymmetry is near 1, Vzz's sign and axis say little.", "The remaining notes are on the crystal's structure and ground state.", "Its volume ends 6% smaller than in the measured structure from which it began. The calculation leaves out thermal and zero-point expansion."]}, "run_times": {"this_property": ["r²SCAN+rVV10 single point with electric field gradients (58 atoms, 90 k-points): 19 s on 16 vCPUs (AMD EPYC).", "r²SCAN+rVV10 single point (58 atoms, 90 k-points): 38 s on 16 vCPUs (AMD EPYC).", "Together these used 15 vCPU-minutes."]}}